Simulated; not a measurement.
{"formula": "Na3Li3Ti2F12", "space_group": "P-1", "property": "magnetic ground state among collinear orders", "method": {"name": "r²SCAN+U (U = 1.4 eV on Ti)", "program": "dft", "known_error": "On oxides and halides with a U in our tests, it told rightly whether a magnet has a net moment or is an antiferromagnet in 158 of 184, missed measured ordered moments by 0.3 μB on average, and gave an order to 10 of 11 that really have none. Its competing phases and elements may have used any of our builds. Put on one zero, their energies agreed within 0.13 meV per atom in nine of ten, but about one magnetic run in fifty ended in another state."}, "notes": ["The moments are spins alone, and a site's is that within a sphere whose radius is about 0.4 of its atom's shortest bond.", "A label such as Ti8 counts that element's sites, in the structure's order.", "In our tests on five chlorides and bromides, the gap in r²SCAN with a U was up to 1.5 eV too narrow. We have tested no fluoride, whose gap may be several eV too narrow.", "A U can give moments to a compound with one d electron that really has none, as it does the metal SrVO₃, and VO₂, whose ions really pair.", "With a U, an order of the d orbitals can distort a crystal far more than it really does."], "caution": "Some of these results are doubtful; see the notes after them.", "structure": {"cell": {"a": 10.706, "b": 10.715, "c": 10.736, "alpha": 109.51, "beta": 109.24, "gamma": 109.44}, "sites": [["Na", "2i", 0.1228, 0.3724, 0.2454], ["Na", "2i", 0.1263, 0.7501, 0.3713], ["Na", "2i", 0.2477, 0.1233, 0.3736], ["Na", "2i", 0.2482, 0.6235, 0.8713], ["Na", "2i", 0.3746, 0.124, 0.7511], ["Na", "2i", 0.3758, 0.2526, 0.1257], ["Li", "2i", 0.1237, 0.8751, 0.7514], ["Li", "2i", 0.1258, 0.2505, 0.8747], ["Li", "2i", 0.2499, 0.3746, 0.6262], ["Li", "2i", 0.2506, 0.8742, 0.1252], ["Li", "2i", 0.3734, 0.6241, 0.2502], ["Li", "2i", 0.3762, 0.7527, 0.6264], ["Ti", "1a", 0, 0, 0], ["Ti", "1b", 0, 0, 0.5], ["Ti", "1c", 0, 0.5, 0], ["Ti", "1d", 0.5, 0, 0], ["Ti", "1e", 0.5, 0.5, 0], ["Ti", "1f", 0.5, 0, 0.5], ["Ti", "1g", 0, 0.5, 0.5], ["Ti", "1h", 0.5, 0.5, 0.5], ["F", "2i", 0.0223, 0.9005, 0.3205], ["F", "2i", 0.0265, 0.1194, 0.2031], ["F", "2i", 0.0818, 0.6788, 0.7029], ["F", "2i", 0.0867, 0.4088, 0.8856], ["F", "2i", 0.0929, 0.4145, 0.6168], ["F", "2i", 0.0975, 0.6769, 0.979], ["F", "2i", 0.1153, 0.9211, 0.5974], ["F", "2i", 0.1199, 0.2029, 0.0227], ["F", "2i", 0.1771, 0.5985, 0.4816], ["F", "2i", 0.1782, 0.5834, 0.2032], ["F", "2i", 0.1954, 0.0185, 0.1147], ["F", "2i", 0.2033, 0.1778, 0.5811], ["F", "2i", 0.2991, 0.9196, 0.3208], ["F", "2i", 0.3024, 0.3862, 0.4797], ["F", "2i", 0.3196, 0.0224, 0.9034], ["F", "2i", 0.3231, 0.2999, 0.9164], ["F", "2i", 0.3788, 0.9054, 0.5829], ["F", "2i", 0.3798, 0.4776, 0.3006], ["F", "2i", 0.4023, 0.8784, 0.0789], ["F", "2i", 0.4031, 0.5241, 0.8211], ["F", "2i", 0.4181, 0.8025, 0.8237], ["F", "2i", 0.4222, 0.6194, 0.0997], ["F", "2i", 0.476, 0.296, 0.3796], ["F", "2i", 0.4816, 0.1765, 0.5972]], "relaxed_in": "r²SCAN+U (U = 1.4 eV on Ti)", "starting_structure": "a calculated one from the Materials Project"}, "values": {"magnetic_order": "ferromagnetic", "kind_of_order_is_decided_in_this_method": false, "net_moment_μB_per_formula_unit": 2.0, "magnetisation_T": 0.098, "site_moments_μB": {"Ti8": 0.72, "Ti6": 0.72, "Ti3": 0.72, "Ti5": 0.72, "Ti2": 0.72, "Ti1": 0.72, "Ti4": 0.72, "Ti7": 0.72}}, "ground_state": {"method": "r²SCAN+U", "program": "dft", "energy_above_hull_meV_per_atom": 0}, "notes_on_the_results": {"notes": ["The lowest orders that were compared lie within 1 meV per magnetic atom of each other, so in this method the crystal would order only below about 10 K, if at all, unless other pairs of spins couple more strongly.", "The crystal's structure is within 0.1 Å of space group Ia-3d.", "The crystal's relaxation began in space group Ia-3d with 80 atoms in the primitive cell, and didn't keep that symmetry.", "The magnetic order is undecided, since the lowest states are too close to rank with confidence. One of them has a net moment of 1.5 μB per formula unit, and the values are for another.", "This is the lowest state found from 49 collinear starts. With the full k-points, and relaxed only where that promised a gain, the best other state, in which the share of pairs that are opposed is none of Ti7–Ti8 at 5.35 Å, none of Ti2–Ti6 at 5.35 Å, none of Ti3–Ti5 at 5.35 Å, all of Ti1–Ti4 at 5.35 Å and none of Ti1–Ti3 at 5.36 Å, lies within 0.1 meV per Ti of it.", "The electrons with a U may settle in several states, and this is the lowest that a search found in this cell. The orbitals with a U have less symmetry than the starting structure, and the atoms were free to follow. A run that starts from free atoms' orbitals, with high parallel spins, ends instead in another insulating state. That lies 11 meV per atom above the lowest state that a search of the orbitals finds, with both on a starting guess that a learned potential had relaxed and DFT hadn't."]}}